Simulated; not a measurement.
{"formula": "MnV2O4", "space_group": "P1", "property": "magnetic ground state among collinear orders", "method": {"name": "r²SCAN+U (U = 1.7 eV on Mn and 1 eV on V)", "program": "dft", "known_error": "On oxides and halides with a U in our tests, it told rightly whether a magnet has a net moment or is an antiferromagnet in 158 of 184, missed measured ordered moments by 0.3 μB on average, and gave an order to 10 of 11 that really have none. Its competing phases and elements may have used any of our builds. Put on one zero, their energies agreed within 0.13 meV per atom in nine of ten, but about one magnetic run in fifty ended in another state."}, "notes": ["The moments are spins alone, and a site's is that within a sphere whose radius is about 0.4 of its atom's shortest bond.", "A label such as Mn8 counts that element's sites, in the structure's order.", "In our tests on oxides, the gap in r²SCAN with a U missed measured ones by 0.5 eV on average, and was about as often too wide as too narrow.", "With a U, an order of the d orbitals can distort a crystal far more than it really does."], "caution": "Some of these results are doubtful; see the notes after them.", "values": {"magnetic_order": "ferrimagnetic", "kind_of_order_is_decided_in_this_method": true, "net_moment_μB_per_formula_unit": 0.0, "site_moments_μB": {"Mn8": 4.03, "Mn1": -3.98, "Mn3": -4.14, "Mn4": -4.02, "Mn6": 3.98, "Mn7": 4.15, "Mn2": -4.02, "Mn5": 3.97, "V10": 1.46, "V1": -1.48, "V2": -1.46, "V9": 1.48, "V11": -1.51, "V7": 1.51, "V8": 1.52, "V4": -1.5, "V14": -1.53, "V12": 1.49, "V3": 1.49, "V15": -1.51, "V16": -1.51, "V13": -1.49, "V5": 1.51, "V6": 1.51, "O5": -0.03, "O14": -0.04, "O20": 0.05, "O3": -0.04, "O1": -0.05, "O2": 0.04, "O12": 0.04}, "list_of_orders": [{"order": "the ground state's order (spins opposed in all of the V11–V7 pairs at 2.98 Å, none of the V15–V16 pairs at 2.98 Å, none of the V7–V8 pairs at 2.98 Å and none of the Mn7–V6 pairs at 3.01 Å)", "energy_meV_per_magnetic_atom": -24}, {"order": "spins opposed in none of the V11–V7 pairs at 2.98 Å, all of the V15–V16 pairs at 2.98 Å, none of the V7–V8 pairs at 2.98 Å and all of the Mn7–V6 pairs at 3.01 Å", "energy_meV_per_magnetic_atom": -23}, {"order": "spins opposed in none of the V11–V7 pairs at 2.98 Å, all of the V15–V16 pairs at 2.98 Å, none of the V7–V8 pairs at 2.98 Å and none of the Mn7–V6 pairs at 3.01 Å", "energy_meV_per_magnetic_atom": -23}, {"order": "Mn opposed to V (spins opposed in none of the V11–V7 pairs at 2.98 Å, none of the V15–V16 pairs at 2.98 Å, none of the V7–V8 pairs at 2.98 Å and all of the Mn7–V6 pairs at 3.01 Å)", "energy_meV_per_magnetic_atom": -19.4}, {"order": "parallel spins", "energy_meV_per_magnetic_atom": 0}]}, "measured": ["Measured on MnV2O4 (spinel, Fd-3m): saturation moment per atom 0.293 μB.", "Measured on MnV2O4 (spinel, Fd-3m): saturation moment per atom 0.293 μB (4 K)."], "structure": {"cell": {"a": 6.011, "b": 6.012, "c": 20.118, "alpha": 90.55, "beta": 98.01, "gamma": 119.77}, "sites": [["Mn", "1a", 0, 0, 0], ["Mn", "1a", 0.0003, 0.5068, 0.5026], ["Mn", "1a", 0.1942, 0.1073, 0.2845], ["Mn", "1a", 0.3782, 0.1919, 0.5642], ["Mn", "1a", 0.5011, 0.7576, 0.2505], ["Mn", "1a", 0.5031, 0.2499, 0.7523], ["Mn", "1a", 0.6896, 0.3469, 0.0316], ["Mn", "1a", 0.8773, 0.9358, 0.815], ["V", "1a", 0.1893, 0.5906, 0.7829], ["V", "1a", 0.3783, 0.692, 0.0659], ["V", "1a", 0.4348, 0.2224, 0.1585], ["V", "1a", 0.4374, 0.7189, 0.6597], ["V", "1a", 0.4386, 0.4671, 0.908], ["V", "1a", 0.4393, 0.9685, 0.9082], ["V", "1a", 0.4395, 0.9753, 0.4092], ["V", "1a", 0.4413, 0.4813, 0.4097], ["V", "1a", 0.6906, 0.8505, 0.5354], ["V", "1a", 0.8767, 0.4456, 0.3153], ["V", "1a", 0.9334, 0.9754, 0.4089], ["V", "1a", 0.938, 0.2201, 0.6579], ["V", "1a", 0.9378, 0.4664, 0.907], ["V", "1a", 0.9377, 0.7207, 0.6583], ["V", "1a", 0.9409, 0.2228, 0.1583], ["V", "1a", 0.9414, 0.7288, 0.1585], ["O", "1a", 0.0292, 0.0229, 0.5968], ["O", "1a", 0.0557, 0.5313, 0.1024], ["O", "1a", 0.0595, 0.529, 0.6051], ["O", "1a", 0.063, 0.2806, 0.3532], ["O", "1a", 0.0667, 0.0364, 0.1033], ["O", "1a", 0.074, 0.8009, 0.3536], ["O", "1a", 0.0834, 0.7603, 0.8484], ["O", "1a", 0.0852, 0.315, 0.8491], ["O", "1a", 0.2891, 0.8713, 0.7156], ["O", "1a", 0.298, 0.386, 0.2133], ["O", "1a", 0.2989, 0.9264, 0.2135], ["O", "1a", 0.3025, 0.4281, 0.7168], ["O", "1a", 0.3127, 0.6572, 0.9697], ["O", "1a", 0.3146, 0.1678, 0.4605], ["O", "1a", 0.3328, 0.1665, 0.9607], ["O", "1a", 0.3507, 0.6781, 0.47], ["O", "1a", 0.5258, 0.7595, 0.8479], ["O", "1a", 0.5602, 0.2939, 0.3519], ["O", "1a", 0.5605, 0.7851, 0.355], ["O", "1a", 0.5691, 0.2803, 0.853], ["O", "1a", 0.5708, 0.0077, 0.5989], ["O", "1a", 0.5725, 0.0498, 0.1015], ["O", "1a", 0.5723, 0.5298, 0.1018], ["O", "1a", 0.5851, 0.5665, 0.6015], ["O", "1a", 0.7881, 0.1281, 0.4665], ["O", "1a", 0.7962, 0.1651, 0.961], ["O", "1a", 0.7957, 0.63, 0.961], ["O", "1a", 0.8041, 0.6905, 0.4689], ["O", "1a", 0.815, 0.4149, 0.2182], ["O", "1a", 0.8169, 0.9127, 0.7114], ["O", "1a", 0.8388, 0.9267, 0.2135], ["O", "1a", 0.8511, 0.4201, 0.7187]], "relaxed_in": "r²SCAN+U (U = 1.7 eV on Mn and 1 eV on V)", "starting_structure": "a calculated one from the Materials Project"}, "ground_state": {"method": "r²SCAN+U", "program": "dft", "energy_above_hull_meV_per_atom": 33}, "notes_on_the_results": {"notes": ["By their coarse meshes of k-points, the list's energies can be several meV off.", "The crystal's relaxation began in space group R3m with 56 atoms in the primitive cell, and didn't keep that symmetry.", "The crystal lies 33 meV per atom above another structure of this formula, one from the Materials Project in space group I4_1/a.", "Its opposed Mn and V moments are equal, as in an antiferromagnet, and it counts as ferrimagnetic only because no symmetry relates their sites. Spins are opposed in all of the V11–V7 pairs at 2.97 Å and in none of the V12–V9 pairs at 2.97 Å.", "This is the lowest state found from 51 collinear starts. The list's distances and energies, per Mn or V atom, are from rougher runs with fewer k-points, on the structure relaxed from parallel spins. With the two compared states relaxed and with the full k-points, this state lies 28 meV per Mn or V atom below parallel spins. The list leaves out further states, from −22 up.", "The electrons with a U may settle in several states, and this is the lowest that a search found in this cell. The orbitals with a U have less symmetry than the starting structure, and the atoms were free to follow. A run that starts from free atoms' orbitals, with high parallel spins, ends instead in a metal. That lies 14 meV per atom above the lowest state that a search of the orbitals finds, with both on a starting guess that a learned potential had relaxed and DFT hadn't."]}}